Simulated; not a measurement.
{"formula": "ZrVCo4", "space_group": "F-43m", "property": "plasma frequency and Fermi velocity", "method": {"name": "r²SCAN", "program": "The DFT code and BoltzTraP2 26.3.1", "known_error": "In our tests on 28 metals, its plasma frequencies missed the measured ones by 13% in the median and were mostly too high, most of all in the magnets Fe and FeSn, at 1.7 and 2.6 times the measured."}, "notes": ["BoltzTraP2 interpolated the bands from 104 irreducible k-points. The sums over the Fermi surface are at 300 K, without spin–orbit coupling. The plasma frequency is Drude's, unscreened. All electrons are taken to have one mean free path λ, which isn't calculated. Correlations that make electrons heavier are left out.", "These are the figures of the magnetic order that is given, and can change much with that order.", "The remaining notes are on the crystal's structure and ground state.", "r²SCAN puts the magnetic metals Cr, Fe and Co too low in energy beside many of their compounds, so one that has been made can seem unstable, most of all where that element is among its competing phases.", "r²SCAN can give a metal moments that are too large, or that the real one lacks, and can choose the wrong order."], "values": {"plasma_frequency_eV": 2.96, "rms_fermi_velocity_1e5_m_per_s": 2.31, "resistivity_times_mean_free_path_1e-16_ohm_m2": 14.5, "spin_polarisation_of_current_percent": -7}, "structure": {"cell": {"a": 6.788}, "sites": [["Zr", "4a", 0, 0, 0], ["V", "4c", 0.25, 0.25, 0.25], ["Co", "16e", 0.6244, 0.6244, 0.6244]], "relaxed_in": "r²SCAN", "starting_structure": "a calculated one from the Alexandria database"}, "ground_state": {"method": "r²SCAN", "program": "dft", "energy_above_hull_meV_per_atom": 89, "magnetic_order": "ferromagnetic"}, "notes_on_the_results": {"notes": ["The mean plasma frequency is 2.02 eV for the majority spin and 2.17 eV for the minority spin, which add in squares. In these sums the two spins have 0.14 and 0.68 states per eV and atom, with root-mean-square velocities of 3.81 and 1.86 × 10⁵ m/s. With one relaxation time, the current's spin polarisation is 7%, in favour of the minority spin."]}, "run_times": {"this_property": ["r²SCAN single point with band energies, 2 runs (6 atoms, 11×11×11 k-mesh, spin-polarised): 37 s (bands at 45 k-points) and 56 s (bands at 104 k-points) on 4 vCPUs (Intel Xeon).", "r²SCAN single point with band energies (6 atoms, 11×11×11 k-mesh, bands at 320 k-points, spin-polarised): 16 s on 16 vCPUs (AMD EPYC).", "BoltzTraP2, band interpolation and Boltzmann transport, 2 runs (6 atoms, 12 bands): 6 s (45 irreducible k-points) and 6 s (104 irreducible k-points) on 4 vCPUs (AMD EPYC).", "Together these used 11 vCPU-minutes."]}}